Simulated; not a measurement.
{"formula": "CeMgTl", "space_group": "P-62m", "property": "Bader charges", "method": {"name": "r²SCAN, with Bader's analysis of the density", "program": "our DFT code", "known_error": "In our tests on over 100 crystals, our DFT code's and VASP's mean charges of an element differed by 0.01 e in the median, and by about 0.3 e at most, in perchlorates, where our DFT code's match a calculation with all the electrons."}, "notes": ["Sites are numbered by element in the order of the structure's list, and are given only where an element's atoms differ by 0.05 e or more.", "A Bader charge is not an oxidation state: in a salt it's usually smaller, and in an alloy it also counts how the atoms share the space.", "Our own script averages the atoms' charges, and gives any maximum of the density on a bond between two like atoms of a non-metal or metalloid to those atoms.", "Electrons between the atoms, as in an electride, count as an atom's unless the density has a maximum there.", "The values leave out spin–orbit coupling.", "The remaining notes are on the crystal's structure and ground state.", "r²SCAN leaves the 4f electron of trivalent Ce at the Fermi level, which can make an insulator a metal. A partly filled 4f shell has several states in r²SCAN, and a calculation can end in one that is up to 0.1 eV per atom above the lowest.", "r²SCAN can give a metal moments that are too large, or that the real one lacks, and can choose the wrong order."], "structure": {"cell": {"a": 7.777, "c": 4.794}, "sites": [["Ce", "3f", 0.4262, 0, 0], ["Mg", "3g", 0.7584, 0, 0.5], ["Tl", "1a", 0, 0, 0], ["Tl", "2d", "1/3", "2/3", 0.5]], "relaxed_in": "r²SCAN", "starting_structure": "a measured one from the Crystallography Open Database"}, "values": {"mean_charges_e": {"Ce": 1.31, "Mg": 1.26, "Tl": -2.57}, "charges_of_unlike_sites_e": {"Tl1": -2.88, "Tl2": -2.42}, "mean_basin_volumes_Å3": {"Ce": 25.6, "Mg": 10.3, "Tl": 47.8}}, "ground_state": {"method": "r²SCAN", "program": "our DFT code", "energy_above_hull_meV_per_atom": 0, "magnetic_order": "antiferromagnetic"}, "notes_on_the_results": {"notes": ["The remaining notes are on the crystal's structure and ground state.", "Spin–orbit coupling takes the ground state's density of states at the Fermi level from 0.06 to 0.09 per eV per atom."]}, "run_times": {"this_property": ["Our DFT code, r²SCAN single point with Bader charges (18 atoms, 294 k-points, spin-polarised): 1.9 min on 16 vCPUs (AMD EPYC)."]}}